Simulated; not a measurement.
{"formula": "MnTeSe4", "space_group": "P2/m", "property": "one free layer's structure and bands, and the energy to peel it off the crystal", "method": {"name": "r²SCAN+rVV10", "program": "dft", "known_error": "Layers with moments or a Hubbard U are all but untested against measurement, and in our tests of r²SCAN+rVV10 on others its exfoliation energies lay within the wide scatter of measurements for three crystals and 35% under the one measurement for a fourth, and of gapless layers only graphene has been compared, whose work function it put 0.3 eV too low."}, "notes": ["The layer's values leave out spin–orbit coupling.", "The free layer keeps the order of spins that it has within the crystal, and no other was tried.", "r²SCAN can give a metal moments that the real one lacks, so the layer's may be false, and so may the bands that it has with them.", "The shortest contact between the crystal's layers is Se–Se.", "The layer was relaxed with about 14 Å of vacuum between its images, keeping its symmetry, and wasn't tested for distortions or unstable vibrations. Its cell is converged to about 0.3% by its stress, with any steps made between relaxations in fixed cells.", "The space group and the ground state are the bulk crystal's, as are the sizes of the errors in the later notes, though their warnings about the method hold for the layer too.", "The remaining notes are on the crystal's structure and ground state.", "Without a U, r²SCAN+rVV10 can turn an insulating sulfide or selenide with moments into a metal, as r²SCAN did GaV₄S₈ in our tests, though most such metals had no gap in HSE06 either.", "r²SCAN+rVV10 can give a metal moments that are too large, or that the real one lacks, and can choose the wrong order."], "structure": {"free_layer": {"layer_group_in_its_standard_setting": "p2/m11", "cell": {"a": 3.718, "b": 6.513, "gamma": 90.0}, "columns": ["element", "x", "y", "height_Å", "moment_within_its_sphere_μB"], "atoms": [["Mn", 0.0, 0.0, 0.0, 3.3], ["Te", 0.5, 0.5, 0.0, 0.03], ["Se", 0.0, 0.2993, -1.574, -0.06], ["Se", 0.5, 0.8609, -1.455, -0.12], ["Se", 0.5, 0.1391, 1.455, -0.12], ["Se", 0.0, 0.7007, 1.574, -0.06]], "relaxed_in": "r²SCAN+rVV10"}, "bulk_crystal": {"cell": {"a": 5.852, "b": 3.749, "c": 6.572, "beta": 91.09}, "sites": [["Mn", "1a", 0, 0, 0], ["Te", "1f", 0, 0.5, 0.5], ["Se", "2m", 0.2686, 0, 0.3062], ["Se", "2n", 0.2471, 0.5, 0.8629]], "relaxed_in": "r²SCAN+rVV10", "starting_structure": "a calculated one from the Open Quantum Materials Database"}}, "values": {"exfoliation_energy_meV_per_Å2": 20.8, "exfoliation_energy_meV_per_atom": 85, "layer_band_gap_eV": 0.0, "layer_work_function_eV": 5.28, "layer_magnetic_order": "ferromagnetic", "layer_net_moment_μB_per_formula_unit": 3.0, "layer_thickness_between_outermost_nuclei_Å": 3.15, "layer_strain_when_freed_percent": {"least": -0.9, "greatest": -0.8}, "layer_spacing_in_the_crystal_Å": 5.85, "shortest_contact_between_layers_Å": 3.44}, "ground_state": {"method": "r²SCAN+rVV10", "program": "dft", "energy_above_hull_meV_per_atom": 48, "magnetic_order": "ferromagnetic"}, "notes_on_the_results": {"notes": ["The layer's bands touch or nearly do, so in this method any gap is under 0.05 eV."]}, "run_times": {"this_property": ["r²SCAN+rVV10 single point, 12 runs (6 atoms, spin-polarised): from 11 s (135 k-points, cell with vacuum) to 1.8 min (1,620 k-points) on 16 vCPUs, summing to 8.0 min.", "r²SCAN+rVV10 relaxation in a fixed cell, 4 runs (6 atoms, 135 k-points, spin-polarised, cell with vacuum): from 11 s (4 steps) to 25 s (6 steps) on 16 vCPUs, summing to 71 s.", "r²SCAN+rVV10 single point with band energies, 4 runs (6 atoms, 135 k-points, spin-polarised, cell with vacuum): from 14 s (bands at 32 k-points) to 26 s (bands at 41 k-points) on 16 vCPUs (AMD EPYC), summing to 79 s.", "Together these used 2.8 vCPU-hours."]}}